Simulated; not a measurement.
{"fragment": "CH3", "formula": "CH3", "covered_by": "CH3*, 10 in the cell, or 7.4 a nm²", "face": "Ru(10-15)", "about": "Part of a network of reactions for the thermal atomic layer deposition of Ru on itself. The slab was cut from the crystal at rev-vdW-DF2's lattice (a = 2.711, c = 4.276 Å), and is 7.2 Å thick, with its lowest 50% of atoms held. It has narrow (0001) terraces, between steps of both close-packed sorts. In rev-vdW-DF2's tests of this slab with Cl, CO and an adatom, a finer k-mesh than the energies' moved an energy of adsorption by up to 0.01 eV (0.6%), a wider cell (where the site was the same) by 0.01 eV (0.6%), and more held layers by 0.13 eV (7.0%), where the percentages are of those energies' mean size.", "method": "Plane-wave PAW DFT in our DFT code. rev-vdW-DF2 made the structures and vibrations, from starts that learned potentials proposed, and r²SCAN+rVV10, optB88-vdW and RPBE are single points on those structures. optB88-vdW is close kin to rev-vdW-DF2, so their agreement shows little. RPBE has no dispersion, so it binds large fragments too weakly, to the slab and to each other. A star marks what is adsorbed. Energies are electronic, with no zero-point energy unless they say so. PET-MAD ran with D3 dispersion. The slab is Ru80, with its lowest 40 atoms held, in a cell of 1.35 nm² by 22.5 Å, with a dipole correction. Its k-mesh is 2×2 shifted for structures and 3×3 for energies, which are extrapolated from a Gaussian smearing of 0.2 eV. Each energy had a search for lower electronic states. rev-vdW-DF2's also tested for a magnet, and the other methods have spin only where it found one. In a bond or a structure the slab's atoms are marked (s) and the layer's (l), and z is from the slab's highest atom under the layer alone. Atoms count as bonded within 1.22 times the sum of their covalent radii plus 0.1 Å, and hollows of different stacking aren't told apart. Wavenumbers are with the slab held still, so by the reduced mass the stretch of a bond to one of its atoms is too low, by up to about half where that atom is much the lighter. The layer is held still too, so the stretch of a heavy atom's bond to one of its light atoms can be several times too low. The layer's copies are spectators, and whatever the equation names is added to them. Every structure has that same count, which stay whole on the slab but are arranged anew, and its energy is taken against the layer alone, as its own search arranged it, which needn't be the lowest way. What is added can squeeze the spectators into the rest of a small cell, which can cost more than on a wide face at this coverage. Only a metal atom that is added, bare or in a complex, may bond to spectators, and not if one of its ligands is their like. Any other bond to one counts as another species, and so as another step. Whether such a layer would form, or last at a process's temperature, isn't tested here.", "the_layer_alone_in_rev-vdW-DF2": {"copies_by_their_bonds": {"C to 2 Ru": 5, "C to 1 Ru": 2, "C to 3 Ru": 2, "C to 2 Ru; H to 1 Ru": 1}}, "known_errors": ["Against 9 binding energies of H, O and small molecules on Ru, Rh and Ir, derived from measurements, the mean absolute error was 0.33 eV (29% of the mean size) in rev-vdW-DF2, 0.49 (43%) in r²SCAN+rVV10, 0.33 (29%) in optB88-vdW and 0.29 (25%) in RPBE. In rev-vdW-DF2, all of them were too strong. RPBE's error is mostly that of NH₃ and two alkanes, which it binds too weakly or not at all. In rev-vdW-DF2, 7 differences between them of over 0.2 eV (0.61 on average) were 25% off, and 100% had the right sign. So rev-vdW-DF2 missed our pass mark (0.2 eV and 25%, with differences under 50% off and 85% right in sign). Trends between faces are barely tested. No measured case had a halogen, a precursor or a large ligand, or was on Mo or a compound.", "That check is of clean faces. Among spectators only two values were checked, water's binding among O on Ru and CO's barrier to burning among O on Rh (with 0.44 of a layer, against the measured 0.5), and the mean absolute error was 0.18 eV (20% of the mean size) in rev-vdW-DF2, 0.33 (37%) in r²SCAN+rVV10, 0.18 (21%) in optB88-vdW and 0.27 (30%) in RPBE. These are too few for a pass.", "A lower arrangement may exist. A fragment that is no step's reactant has seldom had such a start.", "Of 161 random states and tops on covered faces, a search twice as long from another seed found one lower by over 0.1 eV for 29 (18%), by 1.12 eV at most, and only a higher one for 25. It found one for 1 of the 2 that had none.", "In 14 random cases with no spin in the narrower cells, VASP's r²SCAN+rVV10 gave the saddles' heights over their two ends within 0.008 eV of this program's on average (1.0% of their mean size), and 0.04 eV at worst."], "search": "The learned potential PET-MAD relaxed 64 starts, and then 32 changes to the lowest. Some were set aside, as a spectator broke up (8 starts); a spectator rose out of contact with the slab (1 start). Another learned potential relaxed the lowest again. DFT relaxed 5 of the proposed structures.", "reaction": "CH3(g) → CH3*", "its_energy_eV": {"covered": {"rev-vdW-DF2": -1.7, "r²SCAN+rVV10": -1.62, "optB88-vdW": -1.67, "RPBE": -0.84, "range": "0.86 eV, 59% of their mean size (0.08 eV without RPBE)", "signs": "agree"}, "clean": {"rev-vdW-DF2": -2.63, "r²SCAN+rVV10": -2.6, "optB88-vdW": -2.55, "RPBE": -2.11}}, "rise_from_the_clean_face_eV": {"rev-vdW-DF2": 0.93, "r²SCAN+rVV10": 0.98, "optB88-vdW": 0.89, "RPBE": 1.28, "range": "0.39 eV, 38% of their mean size (0.09 eV without RPBE)", "signs": "agree"}, "in_rev-vdW-DF2": {"bonded": "C to 2 Ru; H to 1 Ru", "bonded_on_the_clean_face": "C to 2 Ru; H to 1 Ru", "bonds_to_the_slab_Å": {"C1–Ru(s)": [2.15, 2.34], "H4–Ru(s)": [2.0]}, "own_bonds_Å": {"C1–H2": 1.1, "C1–H3": 1.1, "C1–H4": 1.14}, "bader_charge_e": -0.29, "bader_charges_e": {"C1": -0.3, "H2": 0.01, "H3": 0.03, "H4": -0.02}, "work_function_eV": {"the_layer_alone": 4.05, "with_it": 4.07}, "wavenumbers_cm-1": "193 275 384 436 563 691 1216 1313 1417 2582 2938 3001", "to_the_nearest_spectators_Å": ["H3–H(l) 2.01", "H3–H(l) 2.34", "H4–C(l) 2.45"], "structure_Å": "C1 0.00 0.00 1.77; H2 -0.81 -0.12 2.50; H3 0.93 -0.43 2.17; H4 0.26 1.11 1.76; Ru(s) -0.31 -1.22 0.02; Ru(s) -0.62 1.40 -0.01; H(l) 2.59 -1.42 1.64; H(l) 2.53 0.86 1.08; C(l) -1.52 2.76 1.53"}, "run_times": ["a search for a fragment's layers with the learned potential PET-MAD (176 atoms): 7,684 s on 16 vCPUs (AMD EPYC).", "anneals by molecular dynamics, and relaxations with a learned potential, and not DFT (120 atoms): 113 s on one shared H100.", "relaxations with a learned potential, and not DFT, 2 runs (120 to 124 atoms): 3 to 5 s each on one shared H100.", "rev-vdW-DF2 relaxation of a slab in our DFT code, 9 runs (120 to 124 atoms): 121 to 481 s each on 16 vCPUs (AMD EPYC, Intel Xeon).", "rev-vdW-DF2 single point on a slab in our DFT code, with a search for lower electronic states, 5 runs (120 to 124 atoms): 38 to 1,569 s each on 16 vCPUs (AMD EPYC, Intel Xeon).", "a search for a fragment's poses with the learned potential PET-MAD (84 atoms): 162 s on 16 vCPUs (Intel Xeon).", "a search for a fragment's poses among spectators with the learned potential PET-MAD (124 atoms): 706 s on 16 vCPUs (Intel Xeon).", "r²SCAN+rVV10 single point on a slab in our DFT code, with a search for lower electronic states, 2 runs (120 to 124 atoms): 232 to 512 s each on 16 vCPUs (AMD EPYC, Intel Xeon).", "optB88-vdW single point on a slab in our DFT code, with a search for lower electronic states, 2 runs (120 to 124 atoms): 78 to 159 s each on 16 vCPUs (AMD EPYC, Intel Xeon).", "RPBE single point on a slab in our DFT code, with a search for lower electronic states, 2 runs (120 to 124 atoms): 62 to 95 s each on 16 vCPUs (AMD EPYC, Intel Xeon).", "rev-vdW-DF2 force constants of an adsorbate by finite differences in our DFT code (124 atoms): 453 s on 16 vCPUs (AMD EPYC)."]}